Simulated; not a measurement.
{"formula": "CrAs2F", "space_group": "P-1", "property": "Bader charges", "method": {"name": "r²SCAN, with Bader's analysis of the density", "program": "our DFT code", "known_error": "In our tests on over 100 crystals, our DFT code's and VASP's mean charges of an element differed by 0.01 e in the median, and by about 0.3 e at most, in perchlorates, where our DFT code's match a calculation with all the electrons."}, "notes": ["A Bader charge is not an oxidation state: in a salt it's usually smaller, and in an alloy it also counts how the atoms share the space.", "Our own script averages the atoms' charges, and gives any maximum of the density on a bond between two like atoms of a non-metal or metalloid to those atoms.", "Electrons between the atoms, as in an electride, count as an atom's unless the density has a maximum there.", "The remaining notes are on the crystal's structure and ground state.", "The crystal's structure is within 0.1 Å of space group C2/m.", "r²SCAN can give a metal moments that are too large, or that the real one lacks, and can choose the wrong order."], "values": {"mean_charges_e": {"Cr": 1.34, "As": -0.28, "F": -0.78}, "mean_basin_volumes_Å3": {"Cr": 11.5, "As": 24.7, "F": 12.6}}, "structure": {"cell": {"a": 3.802, "b": 4.34, "c": 9.171, "alpha": 88.56, "beta": 78.1, "gamma": 82.51}, "sites": [["Cr", "2i", 0.1264, 0.4984, 0.2493], ["As", "2i", 0.2037, 0.1872, 0.4998], ["As", "2i", 0.2068, 0.9979, 0.086], ["F", "2i", 0.3658, 0.5015, 0.7666]], "relaxed_in": "r²SCAN", "starting_structure": "a calculated one from the Alexandria database"}, "ground_state": {"method": "r²SCAN", "program": "our DFT code", "energy_above_hull_meV_per_atom": 185, "magnetic_order": "antiferromagnetic"}, "notes_on_the_results": {"notes": ["The remaining notes are on the crystal's structure and ground state.", "The crystal's relaxation began in space group I-42d with 8 atoms in the primitive cell, and didn't keep that symmetry."]}, "run_times": {"this_property": ["Our DFT code, r²SCAN single point with Bader charges (16 atoms, 360 k-points, spin-polarised): 3.5 min on 16 vCPUs (Intel Xeon)."]}}